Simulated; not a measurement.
{"formula": "La5S7", "space_group": "C2/m", "property": "plasma frequency and Fermi velocity", "method": {"name": "r²SCAN+rVV10", "program": "The DFT code and BoltzTraP2 26.3.1", "known_error": "In our tests on 28 metals, its plasma frequencies missed the measured ones by 13% in the median and were mostly too high, most of all in the magnets Fe and FeSn, at 1.7 and 2.6 times the measured."}, "notes": ["BoltzTraP2 interpolated the bands from 482 irreducible k-points. The sums over the Fermi surface are at 300 K, without spin–orbit coupling. The plasma frequency is Drude's, unscreened. All electrons are taken to have one mean free path λ, which isn't calculated. Correlations that make electrons heavier are left out."], "values": {"plasma_frequency_eV": 1.85, "rms_fermi_velocity_1e5_m_per_s": 4.87, "resistivity_times_mean_free_path_1e-16_ohm_m2": 71.3, "lowest_plasma_frequency_eV": 0.88, "highest_plasma_frequency_eV": 2.76, "resistivity_times_mean_free_path_along_best_axis_1e-16_ohm_m2": 33.6, "resistivity_times_mean_free_path_along_worst_axis_1e-16_ohm_m2": 266}, "structure": {"cell": {"a": 13.712, "b": 4.044, "c": 12.016, "beta": 105.53}, "sites": [["La", "2a", 0, 0, 0], ["La", "4i", 0.1119, 0, 0.4209], ["La", "4i", 0.3016, 0, 0.1899], ["S", "2d", 0, 0.5, 0.5], ["S", "4i", 0.045, 0, 0.7851], ["S", "4i", 0.2612, 0, 0.6487], ["S", "4i", 0.3409, 0, 0.9498]], "relaxed_in": "r²SCAN+rVV10", "starting_structure": "a calculated one from the Alexandria database"}, "ground_state": {"method": "r²SCAN+rVV10", "program": "dft", "energy_above_hull_meV_per_atom": 38, "magnetic_order": "none"}, "notes_on_the_results": {"notes": ["The plasma frequency is 2.76 eV along b, 1.38 at 12° from a and 0.88 at 12° from the normal to the ab plane, with a root mean square of 1.85. On their own k-mesh, these sums have 0.15 states per eV and atom at the Fermi level.", "The resistivity times λ is 33.6 × 10⁻¹⁶ Ω m² along b, 116 at 9° from a and 266 at 9° from the normal to the ab plane, with a harmonic mean of 71.3."]}, "run_times": {"this_property": ["r²SCAN+rVV10 single point with band energies, 5 runs (12 atoms, 150 k-points): from 12 s (bands at 64 k-points) to 45 s (bands at 320 k-points) on 16 vCPUs (AMD EPYC), summing to 2.6 min.", "BoltzTraP2, band interpolation and Boltzmann transport, 3 runs (12 atoms, 3 bands): from 2 s (64 irreducible k-points) to 2 s (482 irreducible k-points) on 4 vCPUs (AMD EPYC), summing to 6 s.", "Together these used 42 vCPU-minutes."]}}